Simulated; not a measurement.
{"series": "A molecule breaks one of a surface atom's bonds (the etchant: H₂O; the proton's relay: none; the surface: Si(100)-(2×1), with one H on each dimer atom; the site: 1; the bond: to *SiH (a dimer bond); the atom's bonds to the solid: 3)", "what_changes": "the atom's end groups", "about": "These values are gathered from the members' own records, and the series may have further members that aren't given here. A pair of members is compared in the methods that have both. The methods disagree on it if two put it in opposite orders, each by more than any stated margin, and it's otherwise too close to tell if one is within that margin. Signs are counted likewise. A percentage is null where the mean size is within the margin. Agreement between methods doesn't show that they're right.", "quantities": [{"quantity": "the barrier from the lowest earlier minimum on the surface to the saddle, in eV", "methods_and_checks": ["Plane-wave PAW DFT on slabs in VASP 6.6.1, with no zero-point terms. A learned potential proposed the structures, r²SCAN+rVV10 converged them, and any other method is a single point on those. Where 17 saddles from the same search were set against experiments, mostly for small molecules on silicon and metals, r²SCAN+rVV10's energy from the gas was off by 0.38 eV on average (70% of their mean size), and too low in 16. Against seven measured activation energies of eliminations from silanes, halodisilanes and germanes in the gas, r²SCAN+rVV10 with zero-point terms was off by 0.18 eV on average (8%), and missed our mark on the changes between like reactions (0.28 eV off, or about 100% of their mean size). On those molecules ωB97M-V (7%) and CCSD(T) (5%) met our marks. The highest step of one atom's removal didn't predict the measured activation energies of eight whole etches of Si and SiO₂, and missed our mark. Three of those, all by halogens or their atoms, had a stage for which no path to a stable product was found, and the other five were off by 0.8 eV on average (about 80%). These checks, and any counts of repeated searches, are from calculations in our DFT code, another code. The quickest 26 of 28 steps that were searched afresh in both codes had the same sort of outcome, though in one a search found only a part of the path. Their r²SCAN+rVV10 barriers and other energies differed by a mean 0.018 eV (under 2%), and by at most 0.05 eV but for two reaction energies (0.13 and 0.28 eV), whose searches probably found different products. The other 2 weren't compared. RPBE has no dispersion term, so can put a state that dispersion binds, as it does a large adsorbed molecule, far too high. The methods' agreement is therefore also counted without it. A value “on a cluster” is a hybrid's on the slab, corrected to the named method on a cluster that is cut from it, and so isn't independent of that hybrid's."], "members": [{"note": "Its own record lists a doubt.", "r²SCAN+rVV10": 1.54, "HSE06-D3(BJ)": 1.57, "rev-vdW-DF2": 1.46, "RPBE": 1.8, "ωB97M-V on a cluster": 1.6}, {"note": "Its own record lists a doubt.", "r²SCAN+rVV10": 1.33, "HSE06-D3(BJ)": 1.34, "rev-vdW-DF2": 1.28, "RPBE": 1.52, "ωB97M-V on a cluster": 1.35}, {"note": "Its own record lists a doubt.", "r²SCAN+rVV10": 1.38, "HSE06-D3(BJ)": 1.38, "rev-vdW-DF2": 1.32, "RPBE": 1.58, "ωB97M-V on a cluster": 1.4}, {"note": "Its own record lists a doubt.", "r²SCAN+rVV10": 1.5, "HSE06-D3(BJ)": 1.49, "rev-vdW-DF2": 1.42, "RPBE": 1.67, "ωB97M-V on a cluster": 1.52}, {"note": "Its own record lists a doubt.", "r²SCAN+rVV10": 1.39, "HSE06-D3(BJ)": 1.39, "rev-vdW-DF2": 1.33, "RPBE": 1.56}]}, {"quantity": "the largest rise on the whole way from the reactants to the products, any desorption included, in eV", "methods_and_checks": ["Plane-wave PAW DFT on slabs in VASP 6.6.1, with no zero-point terms. A learned potential proposed the structures, r²SCAN+rVV10 converged them, and any other method is a single point on those. Where 17 saddles from the same search were set against experiments, mostly for small molecules on silicon and metals, r²SCAN+rVV10's energy from the gas was off by 0.38 eV on average (70% of their mean size), and too low in 16. Against seven measured activation energies of eliminations from silanes, halodisilanes and germanes in the gas, r²SCAN+rVV10 with zero-point terms was off by 0.18 eV on average (8%), and missed our mark on the changes between like reactions (0.28 eV off, or about 100% of their mean size). On those molecules ωB97M-V (7%) and CCSD(T) (5%) met our marks. The highest step of one atom's removal didn't predict the measured activation energies of eight whole etches of Si and SiO₂, and missed our mark. Three of those, all by halogens or their atoms, had a stage for which no path to a stable product was found, and the other five were off by 0.8 eV on average (about 80%). These checks, and any counts of repeated searches, are from calculations in our DFT code, another code. The quickest 26 of 28 steps that were searched afresh in both codes had the same sort of outcome, though in one a search found only a part of the path. Their r²SCAN+rVV10 barriers and other energies differed by a mean 0.018 eV (under 2%), and by at most 0.05 eV but for two reaction energies (0.13 and 0.28 eV), whose searches probably found different products. The other 2 weren't compared. RPBE has no dispersion term, so can put a state that dispersion binds, as it does a large adsorbed molecule, far too high. The methods' agreement is therefore also counted without it. A value “on a cluster” is a hybrid's on the slab, corrected to the named method on a cluster that is cut from it, and so isn't independent of that hybrid's."], "members": [{"note": "Its own record lists a doubt.", "r²SCAN+rVV10": 1.54, "HSE06-D3(BJ)": 1.57, "rev-vdW-DF2": 1.46, "RPBE": 1.86, "ωB97M-V on a cluster": 1.6}, {"note": "Its own record lists a doubt.", "r²SCAN+rVV10": 1.33, "HSE06-D3(BJ)": 1.34, "rev-vdW-DF2": 1.28, "RPBE": 1.52, "ωB97M-V on a cluster": 1.35}, {"note": "Its own record lists a doubt.", "r²SCAN+rVV10": 1.38, "HSE06-D3(BJ)": 1.38, "rev-vdW-DF2": 1.32, "RPBE": 1.58, "ωB97M-V on a cluster": 1.4}, {"note": "Its own record lists a doubt.", "r²SCAN+rVV10": 1.5, "HSE06-D3(BJ)": 1.49, "rev-vdW-DF2": 1.42, "RPBE": 1.81, "ωB97M-V on a cluster": 1.52}, {"note": "Its own record lists a doubt.", "r²SCAN+rVV10": 1.39, "HSE06-D3(BJ)": 1.39, "rev-vdW-DF2": 1.33, "RPBE": 1.69}]}, {"quantity": "the saddle's energy from the gas, in eV", "methods_and_checks": ["Plane-wave PAW DFT on slabs in VASP 6.6.1, with no zero-point terms. A learned potential proposed the structures, r²SCAN+rVV10 converged them, and any other method is a single point on those. Where 17 saddles from the same search were set against experiments, mostly for small molecules on silicon and metals, r²SCAN+rVV10's energy from the gas was off by 0.38 eV on average (70% of their mean size), and too low in 16. Against seven measured activation energies of eliminations from silanes, halodisilanes and germanes in the gas, r²SCAN+rVV10 with zero-point terms was off by 0.18 eV on average (8%), and missed our mark on the changes between like reactions (0.28 eV off, or about 100% of their mean size). On those molecules ωB97M-V (7%) and CCSD(T) (5%) met our marks. The highest step of one atom's removal didn't predict the measured activation energies of eight whole etches of Si and SiO₂, and missed our mark. Three of those, all by halogens or their atoms, had a stage for which no path to a stable product was found, and the other five were off by 0.8 eV on average (about 80%). These checks, and any counts of repeated searches, are from calculations in our DFT code, another code. The quickest 26 of 28 steps that were searched afresh in both codes had the same sort of outcome, though in one a search found only a part of the path. Their r²SCAN+rVV10 barriers and other energies differed by a mean 0.018 eV (under 2%), and by at most 0.05 eV but for two reaction energies (0.13 and 0.28 eV), whose searches probably found different products. The other 2 weren't compared. RPBE has no dispersion term, so can put a state that dispersion binds, as it does a large adsorbed molecule, far too high. The methods' agreement is therefore also counted without it. A value “on a cluster” is a hybrid's on the slab, corrected to the named method on a cluster that is cut from it, and so isn't independent of that hybrid's."], "members": [{"note": "Its own record lists a doubt.", "r²SCAN+rVV10": 1.33, "HSE06-D3(BJ)": 1.38, "rev-vdW-DF2": 1.28, "RPBE": 1.86, "ωB97M-V on a cluster": 1.43}, {"note": "Its own record lists a doubt.", "r²SCAN+rVV10": 0.97, "HSE06-D3(BJ)": 1.02, "rev-vdW-DF2": 0.95, "RPBE": 1.5, "ωB97M-V on a cluster": 1.05}, {"note": "Its own record lists a doubt.", "r²SCAN+rVV10": 1.02, "HSE06-D3(BJ)": 1.06, "rev-vdW-DF2": 0.99, "RPBE": 1.58, "ωB97M-V on a cluster": 1.09}, {"note": "Its own record lists a doubt.", "r²SCAN+rVV10": 1.2, "HSE06-D3(BJ)": 1.23, "rev-vdW-DF2": 1.15, "RPBE": 1.81, "ωB97M-V on a cluster": 1.27}, {"note": "Its own record lists a doubt.", "r²SCAN+rVV10": 1.08, "HSE06-D3(BJ)": 1.12, "rev-vdW-DF2": 1.05, "RPBE": 1.69, "ωB97M-V on a cluster": 1.15}]}, {"quantity": "the adsorption energy, in eV", "methods_and_checks": ["Plane-wave PAW DFT on slabs in VASP 6.6.1, with no zero-point terms. A learned potential proposed the structures, r²SCAN+rVV10 converged them, and any other method is a single point on those. Where 17 saddles from the same search were set against experiments, mostly for small molecules on silicon and metals, r²SCAN+rVV10's energy from the gas was off by 0.38 eV on average (70% of their mean size), and too low in 16. Against seven measured activation energies of eliminations from silanes, halodisilanes and germanes in the gas, r²SCAN+rVV10 with zero-point terms was off by 0.18 eV on average (8%), and missed our mark on the changes between like reactions (0.28 eV off, or about 100% of their mean size). On those molecules ωB97M-V (7%) and CCSD(T) (5%) met our marks. The highest step of one atom's removal didn't predict the measured activation energies of eight whole etches of Si and SiO₂, and missed our mark. Three of those, all by halogens or their atoms, had a stage for which no path to a stable product was found, and the other five were off by 0.8 eV on average (about 80%). These checks, and any counts of repeated searches, are from calculations in our DFT code, another code. The quickest 26 of 28 steps that were searched afresh in both codes had the same sort of outcome, though in one a search found only a part of the path. Their r²SCAN+rVV10 barriers and other energies differed by a mean 0.018 eV (under 2%), and by at most 0.05 eV but for two reaction energies (0.13 and 0.28 eV), whose searches probably found different products. The other 2 weren't compared. RPBE has no dispersion term, so can put a state that dispersion binds, as it does a large adsorbed molecule, far too high. The methods' agreement is therefore also counted without it. A value “on a cluster” is a hybrid's on the slab, corrected to the named method on a cluster that is cut from it, and so isn't independent of that hybrid's."], "members": [{"note": "Its own record lists a doubt.", "r²SCAN+rVV10": -0.21, "HSE06-D3(BJ)": -0.18, "rev-vdW-DF2": -0.18, "RPBE": 0.06, "ωB97M-V on a cluster": -0.18}, {"note": "Its own record lists a doubt.", "r²SCAN+rVV10": -0.36, "HSE06-D3(BJ)": -0.32, "rev-vdW-DF2": -0.33, "RPBE": -0.02, "ωB97M-V on a cluster": -0.3}, {"note": "Its own record lists a doubt.", "r²SCAN+rVV10": -0.36, "HSE06-D3(BJ)": -0.31, "rev-vdW-DF2": -0.33, "RPBE": 0.0, "ωB97M-V on a cluster": -0.32}, {"note": "Its own record lists a doubt.", "r²SCAN+rVV10": -0.29, "HSE06-D3(BJ)": -0.26, "rev-vdW-DF2": -0.26, "RPBE": 0.14, "ωB97M-V on a cluster": -0.25}, {"note": "Its own record lists a doubt.", "r²SCAN+rVV10": -0.31, "HSE06-D3(BJ)": -0.27, "rev-vdW-DF2": -0.28, "RPBE": 0.13}]}, {"quantity": "the reaction energy, in eV", "methods_and_checks": ["Plane-wave PAW DFT on slabs in VASP 6.6.1, with no zero-point terms. A learned potential proposed the structures, r²SCAN+rVV10 converged them, and any other method is a single point on those. Where 17 saddles from the same search were set against experiments, mostly for small molecules on silicon and metals, r²SCAN+rVV10's energy from the gas was off by 0.38 eV on average (70% of their mean size), and too low in 16. Against seven measured activation energies of eliminations from silanes, halodisilanes and germanes in the gas, r²SCAN+rVV10 with zero-point terms was off by 0.18 eV on average (8%), and missed our mark on the changes between like reactions (0.28 eV off, or about 100% of their mean size). On those molecules ωB97M-V (7%) and CCSD(T) (5%) met our marks. The highest step of one atom's removal didn't predict the measured activation energies of eight whole etches of Si and SiO₂, and missed our mark. Three of those, all by halogens or their atoms, had a stage for which no path to a stable product was found, and the other five were off by 0.8 eV on average (about 80%). These checks, and any counts of repeated searches, are from calculations in our DFT code, another code. The quickest 26 of 28 steps that were searched afresh in both codes had the same sort of outcome, though in one a search found only a part of the path. Their r²SCAN+rVV10 barriers and other energies differed by a mean 0.018 eV (under 2%), and by at most 0.05 eV but for two reaction energies (0.13 and 0.28 eV), whose searches probably found different products. The other 2 weren't compared. RPBE has no dispersion term, so can put a state that dispersion binds, as it does a large adsorbed molecule, far too high. The methods' agreement is therefore also counted without it. A value “on a cluster” is a hybrid's on the slab, corrected to the named method on a cluster that is cut from it, and so isn't independent of that hybrid's."], "members": [{"note": "Its own record lists a doubt.", "r²SCAN+rVV10": -0.71, "HSE06-D3(BJ)": -0.58, "rev-vdW-DF2": -0.6, "RPBE": 0.01, "ωB97M-V on a cluster": -0.8}, {"note": "Its own record lists a doubt.", "r²SCAN+rVV10": -1.04, "HSE06-D3(BJ)": -0.9, "rev-vdW-DF2": -0.9, "RPBE": -0.29, "ωB97M-V on a cluster": -1.12}, {"note": "Its own record lists a doubt.", "r²SCAN+rVV10": -1.06, "HSE06-D3(BJ)": -0.9, "rev-vdW-DF2": -0.92, "RPBE": -0.34, "ωB97M-V on a cluster": -1.12}, {"note": "Its own record lists a doubt.", "r²SCAN+rVV10": -0.81, "HSE06-D3(BJ)": -0.68, "rev-vdW-DF2": -0.69, "RPBE": -0.04, "ωB97M-V on a cluster": -0.9}, {"note": "Its own record lists a doubt.", "r²SCAN+rVV10": -0.89, "HSE06-D3(BJ)": -0.76, "rev-vdW-DF2": -0.77, "RPBE": -0.13, "ωB97M-V on a cluster": -0.98}]}]}